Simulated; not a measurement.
{"formula": "Hf6VBi2", "space_group": "P-62m", "property": "magnetocrystalline anisotropy and orbital moments", "method": {"name": "r²SCAN with spin–orbit coupling, in the projected form, by second variation, summed by tetrahedra", "program": "dft", "known_error": "On 20 ferromagnetic metals in our tests, given their measured structures and orders, it had the measured easy direction for 16 and the anisotropy constant within a factor of two for 10, but another order can reverse its sign. r²SCAN has no unique form for spins that can tilt. On 60 random magnets with small cells, in the DFT code but with smearing, older PAW data and coarser k-meshes, the spin–orbit part in its multicollinear form, which we trust less, differed from the projected form's by a median of 21%, and had the other sign for 6. In the projected form, second variation came within 10% of self-consistent runs for 56 of the 58 of those that had both."}, "notes": ["With so heavy an element, second variation can be a third off a self-consistent result.", "The anisotropy is for 0 K, and includes the dipolar energy. We haven't tested the orbital moments against measurements.", "An element's sites are numbered as they come in the structure.", "The remaining notes are on the crystal's structure and ground state.", "r²SCAN can give a metal moments that are too large, or that the real one lacks, and can choose the wrong order."], "caution": "The crystal's structure or ground state is in some doubt; see the notes after the results.", "structure": {"cell": {"a": 7.819, "c": 3.749}, "sites": [["Hf", "3f", 0.3797, 0, 0], ["Hf", "3g", 0.7604, 0, 0.5], ["V", "1a", 0, 0, 0], ["Bi", "2d", "1/3", "2/3", 0.5]], "relaxed_in": "r²SCAN", "starting_structure": "a calculated one from the Open Quantum Materials Database"}, "values": {"anisotropy_constant_MJ_per_m3": 0.2, "anisotropy_energy_meV_per_magnetic_atom": 0.25, "easy_axis": "b", "hard_axis": "[210]", "direction_is_clear_of_the_k_point_error": true, "orbital_moments_μB": {"spins along b": {"Hf1": -0.009, "Hf2": 0.005, "V": -0.059}, "spins along c": {"Hf1": -0.01, "Hf2": 0.002, "V": -0.046}}}, "ground_state": {"method": "r²SCAN", "program": "dft", "energy_above_hull_meV_per_atom": 55, "magnetic_order": "antiferromagnetic", "kind_of_order_is_decided_in_this_method": false}, "notes_on_the_results": {"notes": ["In the calculated order, spins are parallel out to 7.50 Å, and opposed in 2/3 of the V–V pairs at 7.82 Å and in 2/3 at 8.67 Å. The real crystal's pattern can be another.", "Spin–orbit coupling is added to the collinear state by second variation. In r²SCAN the spin moments within atomic spheres are Hf1 ±0.05 and ±0.01; V ±0.72 μB.", "The easiest direction is b. Spins along c cost 0.249 meV per magnetic atom more, and along [210], the hardest, 0.546. The barrier between the first two is K = 0.201 MJ/m³, to within about 0.047 from the k-points and how they are summed. The order has less symmetry than the crystal, and this is for the domain whose spins are reversed by the shortest step along [110] and kept by that along b.", "In meV per magnetic atom, the energy along c less that along b is made of +0.134 from spin–orbit coupling in second variation with smearing, +0.118 from removing the smearing and −0.003 from the dipolar fields between the atoms (without a sample's shape). Half the change in each element's spin–orbit energy is Hf +0.145, V +0.033, Bi −0.103. That splits what two elements cause together equally between them, and would add up to the first part if second order were exact. Here the shares add up to +0.074, which is far from it, so they are at best a rough guide to which element causes the anisotropy.", "Orbital moments are means over a site's atoms, projected on orthogonalised (Löwdin) atomic orbitals, in second variation, and positive where parallel to the atom's spin.", "The dipolar part is summed over the spin density of the run without spin–orbit coupling. It leaves out each atom's field on itself, taking an atom to be all the points that lie nearest to it. With touching spheres as the atoms, it would be −0.002 meV per magnetic atom, in place of −0.003.", "In its projected form, r²SCAN sees the spin density only along the direction that is being tested, so a tilt of the spins away from that direction has no exchange field.", "The finest k-mesh has 1,200 points. The directions' energies are summed on it by tetrahedra, which have no smearing but converge more slowly with the k-mesh. The density, the spin and orbital moments and the elements' shares have a Gaussian smearing of 0.1 eV. The PAW data and the cutoff, of 429 eV, are the defaults of the DFT code.", "The remaining notes are on the crystal's structure and ground state.", "The magnetic order is undecided, since the lowest states are too close to rank with confidence.", "In its magnetic order, a distortion strains the crystal by up to 0.7% and shifts atoms by up to 0.07 Å, which is averaged out in the structure that is given."]}, "run_times": {"this_property": ["r²SCAN single point (18 atoms, 150 k-points, spin-polarised): 39 s on 16 vCPUs (Intel Xeon).", "NumPy and SciPy, dipolar sum over the spin density: 5 s on 16 vCPUs (Intel Xeon).", "r²SCAN single point with force-theorem magnetic anisotropy, continued from the converged state (18 atoms, 150 k-points, 1,200-point k-mesh for the non-self-consistent bands, spin-polarised): 11 min on 16 vCPUs (Intel Xeon).", "Together these used 3.0 vCPU-hours."]}}